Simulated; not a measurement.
{"formula": "TlRe3Se4Cl2", "space_group": "P-1", "property": "electric field gradients and quadrupole couplings", "method": {"name": "r²SCAN+rVV10", "program": "dft", "known_error": "In our tests on 74 crystals, 83 quadrupole couplings of various elements lay typically 10% from the measured ones, and within 25% four times in five, though small ones can be far off."}, "notes": ["The gradients are for atoms at rest. Vzz is the tensor's principal value of largest size. A coupling is the size of eQVzz/h, for the isotope's tabulated quadrupole moment Q (Stone, IAEA, INDC(NDS)-0833, 2021). A site's number counts its element's sites in the structure's order. The gradients are calculated with harder PAW data than usual, which can change the gradients at elements other than Re by about a tenth.", "Spin–orbit coupling is left out, which can move the gradients at and beside Tl and Re. In our tests it moved some heavy elements' by next to nothing, and Bi's in Bi₂Se₃ by over half.", "The remaining notes are on the crystal's structure and ground state.", "The gap in r²SCAN+rVV10 is typically 20 to 30% too narrow, by our tests."], "caution": "Some of these results are doubtful; see the notes after them.", "structure": {"cell": {"a": 6.592, "b": 8.764, "c": 8.842, "alpha": 84.94, "beta": 82.5, "gamma": 68.87}, "sites": [["Tl", "2i", 0.2012, 0.1311, 0.4672], ["Re", "2i", 0.2757, 0.4204, 0.0244], ["Re", "2i", 0.3221, 0.6839, 0.1047], ["Re", "2i", 0.4068, 0.6032, 0.8158], ["Se", "2i", 0.0209, 0.7152, 0.942], ["Se", "2i", 0.2002, 0.4967, 0.3006], ["Se", "2i", 0.3628, 0.3423, 0.7505], ["Se", "2i", 0.4557, 0.8555, 0.8978], ["Cl", "2i", 0.0848, 0.9218, 0.2414], ["Cl", "2i", 0.2872, 0.7412, 0.5758]], "relaxed_in": "r²SCAN+rVV10", "starting_structure": "a calculated one from the Materials Project"}, "values": {"sites": {"Tl": {"Vzz_1e21_V_per_m2": -5.39, "asymmetry": 0.32}, "Re1": {"Vzz_1e21_V_per_m2": 10.6, "asymmetry": 0.93, "Vzz_axis": "at 88° to its shortest bond (to Se)", "isotope": "187Re", "quadrupole_coupling_size_MHz": 498, "highest_NQR_line_MHz": 133}, "Re2": {"Vzz_1e21_V_per_m2": -4.22, "asymmetry": 0.27, "Vzz_axis": "at 17° to its shortest bond (to Cl)", "isotope": "187Re", "quadrupole_coupling_size_MHz": 198, "highest_NQR_line_MHz": 58.5}, "Re3": {"Vzz_1e21_V_per_m2": 3.55, "asymmetry": 0.79, "Vzz_axis": "towards a neighbouring Se", "isotope": "187Re", "quadrupole_coupling_size_MHz": 167, "highest_NQR_line_MHz": 45.6}, "Se1": {"Vzz_1e21_V_per_m2": -10.7, "asymmetry": 0.57}, "Se2": {"Vzz_1e21_V_per_m2": 5.98, "asymmetry": 0.61}, "Se3": {"Vzz_1e21_V_per_m2": 5.48, "asymmetry": 0.92}, "Se4": {"Vzz_1e21_V_per_m2": 7.31, "asymmetry": 0.07}, "Cl1": {"Vzz_1e21_V_per_m2": 14.5, "asymmetry": 0.2, "isotope": "35Cl", "quadrupole_coupling_size_MHz": 28.6, "highest_NQR_line_MHz": 14.4}, "Cl2": {"Vzz_1e21_V_per_m2": 14.2, "asymmetry": 0.3, "isotope": "35Cl", "quadrupole_coupling_size_MHz": 28.1, "highest_NQR_line_MHz": 14.3}}}, "ground_state": {"method": "r²SCAN+rVV10", "program": "dft", "energy_above_hull_meV_per_atom": 0, "magnetic_order": "none"}, "notes_on_the_results": {"notes": ["By Löwdin's projections, Re1's d orbitals hold 5.90 electrons, and dxy + dx²−y² − (dxz + dyz)/2 − dz² is +0.04, with z along the axis of Vzz; Re2's d orbitals hold 5.83 electrons, and dxy + dx²−y² − (dxz + dyz)/2 − dz² is +0.10, with z along the axis of Vzz; Re3's d orbitals hold 5.83 electrons, and dxy + dx²−y² − (dxz + dyz)/2 − dz² is −0.03, with z along the axis of Vzz. These counts move charge from anions to cations, so they compare only between sites with like neighbours, and to about 0.03 electron. A positive imbalance makes Vzz more positive, but uneven p orbitals, which aren't counted, often outweigh it.", "Where the asymmetry is near 1, Vzz's sign and axis say little."]}, "run_times": {"this_property": ["r²SCAN+rVV10 single point with electric field gradients (20 atoms, 90 k-points, 800 eV cutoff): 90 s on 16 vCPUs (AMD EPYC).", "r²SCAN+rVV10 single point (20 atoms, 90 k-points): 39 s on 16 vCPUs (AMD EPYC).", "Together these used 34 vCPU-minutes."]}}